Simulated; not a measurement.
{"formula": "Cr(C2H3O2)2·H2O", "space_group": "C2/c", "property": "a calculation that gave no result", "of": {"calculation": "magnetocrystalline anisotropy", "settings": {"functional": "r2SCAN", "self-consistent": false}}, "method": {"name": "magnetocrystalline anisotropy, for the crystal as relaxed in r²SCAN+U+rVV10 (U = 1 eV on Cr)", "program": "dft"}, "notes": ["The remaining notes are on the crystal's structure and ground state.", "In our tests on oxides, the gap in r²SCAN with a U missed measured ones by 0.5 eV on average, and was about as often too wide as too narrow.", "r²SCAN+U+rVV10 can choose the wrong magnetic order, or give one to a crystal that really has none."], "structure": {"cell": {"a": 12.997, "b": 8.464, "c": 13.682, "beta": 116.8}, "sites": [["Cr", "8f", 0.0477, 0.0814, 0.4564], ["H", "8f", 0.061, 0.4916, 0.4177], ["H", "8f", 0.0953, 0.3936, 0.8259], ["H", "8f", 0.1195, 0.157, 0.3005], ["H", "8f", 0.1416, 0.3926, 0.2068], ["H", "8f", 0.1799, 0.4281, 0.6625], ["H", "8f", 0.1914, 0.2856, 0.3854], ["H", "8f", 0.1988, 0.4203, 0.9622], ["H", "8f", 0.2413, 0.3935, 0.1504], ["C", "8f", 0.0681, 0.2579, 0.9435], ["C", "8f", 0.1065, 0.4054, 0.9095], ["C", "8f", 0.1878, 0.0214, 0.688], ["C", "8f", 0.2113, 0.4577, 0.2021], ["O", "8f", 0.0096, 0.2717, 0.9962], ["O", "8f", 0.098, 0.1263, 0.9195], ["O", "8f", 0.1042, 0.0627, 0.1819], ["O", "8f", 0.1276, 0.212, 0.3667], ["O", "8f", 0.1876, 0.0899, 0.6054]], "relaxed_in": "r²SCAN+U+rVV10 (U = 1 eV on Cr)", "starting_structure": "a measured one from the Crystallography Open Database"}, "ground_state": {"method": "r²SCAN+U+rVV10", "program": "dft", "energy_above_hull_meV_per_atom": 135, "magnetic_order": "antiferromagnetic"}, "notes_on_the_results": {"notes": ["The anisotropy is not settled, since the spins' response to spin–orbit coupling comes out unstable. An unstable response may be the method's fault, or the calculated collinear order may be no minimum."]}, "run_times": {"this_calculation": ["r²SCAN single point with force-theorem magnetic anisotropy, stopped by an error, 3 runs (72 atoms, 15 k-points, spin-polarised): 87 s to 4.0 min each on 16 vCPUs (AMD EPYC), summing to 6.9 min."]}}